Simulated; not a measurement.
{"formula": "Ag3In(IO3)6", "space_group": "P-1", "property": "Bader charges", "method": {"name": "r²SCAN, with Bader's analysis of the density", "program": "our DFT code", "known_error": "In our tests on over 100 crystals, our DFT code's and VASP's mean charges of an element differed by 0.01 e in the median, and by about 0.3 e at most, in perchlorates, where our DFT code's match a calculation with all the electrons."}, "notes": ["Sites are numbered by element in the order of the structure's list, and are given only where an element's atoms differ by 0.05 e or more.", "A Bader charge is not an oxidation state: in a salt it's usually smaller, and in an alloy it also counts how the atoms share the space.", "Our own script averages the atoms' charges, and gives any maximum of the density on a bond between two like atoms of a non-metal or metalloid to those atoms.", "The values leave out spin–orbit coupling.", "The remaining notes are on the crystal's structure and ground state.", "r²SCAN puts Cu's and Ag's filled d levels too high, so such a compound's gap is typically 0.8 to 1.5 eV too narrow, and can close.", "With spin–orbit coupling a gap in r²SCAN is usually too narrow, so it needn't be nearer the real one than the gap without."], "caution": "The crystal's structure or ground state is in some doubt; see the notes after the results.", "structure": {"cell": {"a": 8.087, "b": 10.443, "c": 11.128, "alpha": 74.99, "beta": 89.75, "gamma": 75.46}, "sites": [["Ag", "1a", 0, 0, 0], ["Ag", "1f", 0.5, 0, 0.5], ["Ag", "2i", 0.0732, 0.6112, 0.0926], ["Ag", "2i", 0.3851, 0.4003, 0.3754], ["In", "1b", 0, 0, 0.5], ["In", "1d", 0.5, 0, 0], ["I", "2i", 0.04, 0.6173, 0.6028], ["I", "2i", 0.1718, 0.2002, 0.1621], ["I", "2i", 0.2337, 0.807, 0.281], ["I", "2i", 0.2662, 0.196, 0.6888], ["I", "2i", 0.3246, 0.8112, 0.7521], ["I", "2i", 0.472, 0.3799, 0.9196], ["O", "2i", 0.0443, 0.785, 0.8945], ["O", "2i", 0.0453, 0.8231, 0.1826], ["O", "2i", 0.0397, 0.1969, 0.4234], ["O", "2i", 0.0541, 0.4186, 0.2469], ["O", "2i", 0.1418, 0.3931, 0.4895], ["O", "2i", 0.1431, 0.9549, 0.3442], ["O", "2i", 0.2128, 0.6673, 0.4099], ["O", "2i", 0.2064, 0.3393, 0.0362], ["O", "2i", 0.2363, 0.9553, 0.6088], ["O", "2i", 0.2709, 0.0541, 0.0958], ["O", "2i", 0.2746, 0.3376, 0.7512], ["O", "2i", 0.3142, 0.6687, 0.6896], ["O", "2i", 0.3472, 0.0486, 0.8266], ["O", "2i", 0.3592, 0.5897, 0.1857], ["O", "2i", 0.4218, 0.618, 0.9341], ["O", "2i", 0.4422, 0.8074, 0.0421], ["O", "2i", 0.4586, 0.1819, 0.6025], ["O", "2i", 0.4556, 0.1924, 0.285]], "relaxed_in": "r²SCAN", "starting_structure": "a measured one from the Crystallography Open Database"}, "values": {"mean_charges_e": {"Ag": 0.75, "In": 2.1, "I": 2.7, "O": -1.14}, "charges_of_unlike_sites_e": {"I1": 2.74, "I2": 2.69, "I3": 2.68, "I4": 2.66, "I5": 2.68, "I6": 2.75, "O1": -1.11, "O2": -1.12, "O3": -1.2, "O4": -1.12, "O5": -1.13, "O6": -1.19, "O7": -1.12, "O8": -1.11, "O9": -1.18, "O10": -1.18, "O11": -1.12, "O12": -1.11, "O13": -1.19, "O14": -1.12, "O15": -1.13, "O16": -1.2, "O17": -1.11, "O18": -1.12}, "mean_basin_volumes_Å3": {"Ag": 21.0, "In": 11.5, "I": 15.9, "O": 14.9}}, "ground_state": {"method": "r²SCAN", "program": "our DFT code", "energy_above_hull_meV_per_atom": 5, "magnetic_order": "none"}, "notes_on_the_results": {"notes": ["The remaining notes are on the crystal's structure and ground state.", "The ground state's band edges weren't searched for again with spin–orbit coupling, so its gap with that may be too wide."]}, "run_times": {"this_property": ["Our DFT code, r²SCAN single point with Bader charges (56 atoms, 60 k-points): 2.8 min on 16 vCPUs (Intel Xeon)."]}}